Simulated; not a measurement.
{"formula": "La7NiRh4", "space_group": "Cm", "property": "electric field gradients and quadrupole couplings", "method": {"name": "r²SCAN", "program": "our DFT code", "known_error": "In our tests on 74 crystals, 83 quadrupole couplings of various elements lay typically 10% from the measured ones, and within 25% four times in five, though small ones can be far off."}, "notes": ["The gradients are for atoms at rest. Vzz is the tensor's principal value of largest size. A coupling is the size of eQVzz/h, for the isotope's tabulated quadrupole moment Q (Stone, IAEA, INDC(NDS)-0833, 2021). A site's number counts its element's sites in the structure's order.", "The gradient at Ni is less sure than the known error says. In our repeats of gradients over 0.3 × 10²¹ V/m² that passed our other checks, our DFT code's and VASP's sizes differed by over a quarter at 17 of 48 sites of Ni and 12 of 44 of Ir, against 4% of all others."], "caution": "Some of these results are doubtful; see the notes after them.", "values": {"sites": {"La1": {"Vzz_1e21_V_per_m2": -2.67, "asymmetry": 0.34, "Vzz_axis": "at 46° to its shortest bond (to Rh)", "isotope": "139La", "quadrupole_coupling_size_MHz": 13.3, "highest_NQR_line_MHz": 2.82}, "La2": {"Vzz_1e21_V_per_m2": -4.54, "asymmetry": 0.27, "Vzz_axis": "at 47° to its shortest bond (to Rh)", "isotope": "139La", "quadrupole_coupling_size_MHz": 22.6, "highest_NQR_line_MHz": 4.81}, "La3": {"Vzz_1e21_V_per_m2": 7.28, "asymmetry": 0.19, "Vzz_axis": "towards a neighbouring Rh", "isotope": "139La", "quadrupole_coupling_size_MHz": 36.2, "highest_NQR_line_MHz": 7.74}, "La4": {"Vzz_1e21_V_per_m2": 5.99, "asymmetry": 0.37, "Vzz_axis": "towards a neighbouring Rh", "isotope": "139La", "quadrupole_coupling_size_MHz": 29.8, "highest_NQR_line_MHz": 6.31}, "La5": {"Vzz_1e21_V_per_m2": 3.7, "asymmetry": 0.65, "Vzz_axis": "at 76° to its shortest bond (to Ni)", "isotope": "139La", "quadrupole_coupling_size_MHz": 18.5, "highest_NQR_line_MHz": 3.78}, "La6": {"Vzz_1e21_V_per_m2": 5.27, "asymmetry": 0.32, "Vzz_axis": "at 88° to its shortest bond (to Rh)", "isotope": "139La", "quadrupole_coupling_size_MHz": 26.3, "highest_NQR_line_MHz": 5.57}, "La7": {"Vzz_1e21_V_per_m2": 6.3, "asymmetry": 0.17, "Vzz_axis": "towards a neighbouring Ni", "isotope": "139La", "quadrupole_coupling_size_MHz": 31.4, "highest_NQR_line_MHz": 6.71}, "Ni": {"Vzz_1e21_V_per_m2": -2.73, "asymmetry": 0.19, "isotope": "61Ni", "quadrupole_coupling_size_MHz": 10.7, "highest_NQR_line_MHz": 5.37}, "Rh1": {"Vzz_1e21_V_per_m2": 3.29, "asymmetry": 0.19}, "Rh2": {"Vzz_1e21_V_per_m2": 1.05, "asymmetry": 0.1}, "Rh3": {"Vzz_1e21_V_per_m2": -7.18, "asymmetry": 0.45}, "Rh4": {"Vzz_1e21_V_per_m2": -8.74, "asymmetry": 0.4}}}, "structure": {"cell": {"a": 13.651, "b": 4.038, "c": 12.417, "beta": 105.07}, "sites": [["La", "2a", 0, 0, 0], ["La", "2a", 0.0882, 0, 0.5715], ["La", "2a", 0.3065, 0, 0.422], ["La", "2a", 0.3886, 0, 0.7294], ["La", "2a", 0.5461, 0, 0.2925], ["La", "2a", 0.6987, 0, 0.8378], ["La", "2a", 0.7806, 0, 0.1442], ["Ni", "2a", 0.9294, 0, 0.3587], ["Rh", "2a", 0.044, 0, 0.784], ["Rh", "2a", 0.1576, 0, 0.2132], ["Rh", "2a", 0.3466, 0, 0.9678], ["Rh", "2a", 0.7364, 0, 0.5895]], "relaxed_in": "r²SCAN", "starting_structure": "a calculated one from the Alexandria database"}, "ground_state": {"method": "r²SCAN", "program": "our DFT code", "energy_above_hull_meV_per_atom": 31, "magnetic_order": "none"}, "notes_on_the_results": {"notes": ["At Ni, Rh1, Rh2, Rh3 and Rh4, a coarser mesh of k-points may change the gradient by up to a quarter, or by 0.04 × 10²¹ V/m² where it is small."]}, "run_times": {"this_property": ["Our DFT code, r²SCAN single point with electric field gradients, 2 runs (12 atoms): 38 s (288 k-points) and 77 s (640 k-points) on 16 vCPUs (AMD EPYC)."]}}